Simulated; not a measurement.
{"series": "on hydroxylated α-Al₂O₃(0001), with 15.3 bridging OH per nm²: Al(acac)₃ loses one acac after another, the first as it arrives from the gas", "what_changes": "the number of ligands already lost", "about": "These values are gathered from the members' own records, and the series may have further members that aren't given here. A pair of members is compared in the methods that have both. The methods disagree on it if two put it in opposite orders, each by more than any stated margin, and it's otherwise too close to tell if one is within that margin. Signs are counted likewise. A percentage is null where the mean size is within the margin. Agreement between methods doesn't show that they're right.", "quantities": [{"quantity": "the barrier from the lowest earlier minimum on the surface to the saddle, in eV", "methods_and_checks": ["Plane-wave PAW DFT on slabs in VASP 6.6.1, with no zero-point terms. A learned potential proposed the structures, r²SCAN+rVV10 converged them, and any other method is a single point on those. This sort of step missed our check against measurements. Against 4 measured apparent activation energies, of silanes with silica's OH and of water with Al–CH₃, with zero-point terms added, r²SCAN+rVV10 was off by 0.27 eV on average (31% of their mean size), and too low in 2. On the same structures the error was 0.26 eV (30%) in HSE06-D3(BJ), 0.28 eV (33%) in rev-vdW-DF2, 0.48 eV (56%) in RPBE. Of 5 differences over 0.3 eV between those cases, r²SCAN+rVV10 had the right sign in 3, and was off by 0.45 eV (55%) on average. One reference was measured in supercritical CO₂, and one is our slope through two measured rates. No barrier of a metal precursor, or on a nitride, was checked. As a rough test of energies, one molecule's ligand exchanges in r²SCAN+rVV10 released this share of a whole cycle's measured heat, which includes the film's condensation: 72% for Al₂O₃. These checks, and any counts of repeated searches, are from calculations in our DFT code, another code. On our DFT code's structures for 81 cases, VASP's barriers and energies differed from that code's by a mean 0.016 eV in r²SCAN+rVV10 (1.4% of their mean size), by 0.009 eV or less in HSE06-D3(BJ) and RPBE (under 1%), and by 0.031 eV in rev-vdW-DF2 (3%). In the 38 quickest of 64 cases that were repeated whole, r²SCAN+rVV10's values differed by a median 0.013 eV (1%). But three of those searches ended with another path or site, and had values up to fourfold, or 1.5 eV, apart. RPBE has no dispersion term, so can put a state that dispersion binds, as it does a large adsorbed molecule, far too high. The methods' agreement is therefore also counted without it."], "members": [{"member": "0", "note": "Its own record lists a doubt. Its path starts with a bond already parted, so its barrier may be only a later part's.", "r²SCAN+rVV10": 0.95, "HSE06-D3(BJ)": 1.06, "rev-vdW-DF2": 0.96, "RPBE": 1.29}, {"member": "1", "note": "Its own record lists a doubt. Its largest rise ends at a product far above its lowest.", "r²SCAN+rVV10": 0.62, "HSE06-D3(BJ)": 0.69, "rev-vdW-DF2": 0.62, "RPBE": 1.04}], "agreement": {"margin": 0.03, "all methods but RPBE": {"on_each_member's_sign": {"agree": 2, "disagree": 0}, "on_each_pair's_order": {"agree": 1, "disagree": 0}}, "all methods": {"on_each_member's_sign": {"agree": 2, "disagree": 0}, "on_each_pair's_order": {"agree": 1, "disagree": 0}}, "HSE06-D3(BJ) against r²SCAN+rVV10": {"on_each_member's_sign": {"agree": 2, "disagree": 0}, "on_each_pair's_order": {"agree": 1, "disagree": 0}, "mean_difference": 0.09, "mean_absolute_difference_as_percent_of_the_mean_size": 11.5, "mean_absolute_difference_in_changes_between_members_as_percent_of_their_mean_size": 12.1}, "rev-vdW-DF2 against r²SCAN+rVV10": {"on_each_member's_sign": {"agree": 2, "disagree": 0}, "on_each_pair's_order": {"agree": 1, "disagree": 0}, "mean_difference": 0.005, "mean_absolute_difference_as_percent_of_the_mean_size": 0.6, "mean_absolute_difference_in_changes_between_members_as_percent_of_their_mean_size": 3.0}, "RPBE against r²SCAN+rVV10": {"on_each_member's_sign": {"agree": 2, "disagree": 0}, "on_each_pair's_order": {"agree": 1, "disagree": 0}, "mean_difference": 0.38, "mean_absolute_difference_as_percent_of_the_mean_size": 48.4, "mean_absolute_difference_in_changes_between_members_as_percent_of_their_mean_size": 24.2}}}, {"quantity": "the largest rise on the whole way from the reactants to the products, any desorption included, in eV", "methods_and_checks": ["Plane-wave PAW DFT on slabs in VASP 6.6.1, with no zero-point terms. A learned potential proposed the structures, r²SCAN+rVV10 converged them, and any other method is a single point on those. This sort of step missed our check against measurements. Against 4 measured apparent activation energies, of silanes with silica's OH and of water with Al–CH₃, with zero-point terms added, r²SCAN+rVV10 was off by 0.27 eV on average (31% of their mean size), and too low in 2. On the same structures the error was 0.26 eV (30%) in HSE06-D3(BJ), 0.28 eV (33%) in rev-vdW-DF2, 0.48 eV (56%) in RPBE. Of 5 differences over 0.3 eV between those cases, r²SCAN+rVV10 had the right sign in 3, and was off by 0.45 eV (55%) on average. One reference was measured in supercritical CO₂, and one is our slope through two measured rates. No barrier of a metal precursor, or on a nitride, was checked. As a rough test of energies, one molecule's ligand exchanges in r²SCAN+rVV10 released this share of a whole cycle's measured heat, which includes the film's condensation: 72% for Al₂O₃. These checks, and any counts of repeated searches, are from calculations in our DFT code, another code. On our DFT code's structures for 81 cases, VASP's barriers and energies differed from that code's by a mean 0.016 eV in r²SCAN+rVV10 (1.4% of their mean size), by 0.009 eV or less in HSE06-D3(BJ) and RPBE (under 1%), and by 0.031 eV in rev-vdW-DF2 (3%). In the 38 quickest of 64 cases that were repeated whole, r²SCAN+rVV10's values differed by a median 0.013 eV (1%). But three of those searches ended with another path or site, and had values up to fourfold, or 1.5 eV, apart. RPBE has no dispersion term, so can put a state that dispersion binds, as it does a large adsorbed molecule, far too high. The methods' agreement is therefore also counted without it."], "members": [{"member": "0", "note": "Its own record lists a doubt. Its path starts with a bond already parted, so its barrier may be only a later part's.", "r²SCAN+rVV10": 1.51, "HSE06-D3(BJ)": 1.4, "rev-vdW-DF2": 1.39, "RPBE": 2.87}, {"member": "1", "note": "Its own record lists a doubt. Its largest rise ends at a product far above its lowest.", "r²SCAN+rVV10": 1.9, "HSE06-D3(BJ)": 1.83, "rev-vdW-DF2": 1.67, "RPBE": 1.04}], "agreement": {"margin": 0.03, "all methods but RPBE": {"on_each_member's_sign": {"agree": 2, "disagree": 0}, "on_each_pair's_order": {"agree": 1, "disagree": 0}}, "all methods": {"on_each_member's_sign": {"agree": 2, "disagree": 0}, "on_each_pair's_order": {"agree": 0, "disagree": 1}}, "HSE06-D3(BJ) against r²SCAN+rVV10": {"on_each_member's_sign": {"agree": 2, "disagree": 0}, "on_each_pair's_order": {"agree": 1, "disagree": 0}, "mean_difference": -0.09, "mean_absolute_difference_as_percent_of_the_mean_size": 5.3, "mean_absolute_difference_in_changes_between_members_as_percent_of_their_mean_size": 10.3}, "rev-vdW-DF2 against r²SCAN+rVV10": {"on_each_member's_sign": {"agree": 2, "disagree": 0}, "on_each_pair's_order": {"agree": 1, "disagree": 0}, "mean_difference": -0.175, "mean_absolute_difference_as_percent_of_the_mean_size": 10.3, "mean_absolute_difference_in_changes_between_members_as_percent_of_their_mean_size": 28.2}, "RPBE against r²SCAN+rVV10": {"on_each_member's_sign": {"agree": 2, "disagree": 0}, "on_each_pair's_order": {"agree": 0, "disagree": 1}, "mean_difference": 0.25, "mean_absolute_difference_as_percent_of_the_mean_size": 65.1, "mean_absolute_difference_in_changes_between_members_as_percent_of_their_mean_size": 569.2}}}, {"quantity": "the reaction energy, in eV", "methods_and_checks": ["Plane-wave PAW DFT on slabs in VASP 6.6.1, with no zero-point terms. A learned potential proposed the structures, r²SCAN+rVV10 converged them, and any other method is a single point on those. This sort of step missed our check against measurements. Against 4 measured apparent activation energies, of silanes with silica's OH and of water with Al–CH₃, with zero-point terms added, r²SCAN+rVV10 was off by 0.27 eV on average (31% of their mean size), and too low in 2. On the same structures the error was 0.26 eV (30%) in HSE06-D3(BJ), 0.28 eV (33%) in rev-vdW-DF2, 0.48 eV (56%) in RPBE. Of 5 differences over 0.3 eV between those cases, r²SCAN+rVV10 had the right sign in 3, and was off by 0.45 eV (55%) on average. One reference was measured in supercritical CO₂, and one is our slope through two measured rates. No barrier of a metal precursor, or on a nitride, was checked. As a rough test of energies, one molecule's ligand exchanges in r²SCAN+rVV10 released this share of a whole cycle's measured heat, which includes the film's condensation: 72% for Al₂O₃. These checks, and any counts of repeated searches, are from calculations in our DFT code, another code. On our DFT code's structures for 81 cases, VASP's barriers and energies differed from that code's by a mean 0.016 eV in r²SCAN+rVV10 (1.4% of their mean size), by 0.009 eV or less in HSE06-D3(BJ) and RPBE (under 1%), and by 0.031 eV in rev-vdW-DF2 (3%). In the 38 quickest of 64 cases that were repeated whole, r²SCAN+rVV10's values differed by a median 0.013 eV (1%). But three of those searches ended with another path or site, and had values up to fourfold, or 1.5 eV, apart. RPBE has no dispersion term, so can put a state that dispersion binds, as it does a large adsorbed molecule, far too high. The methods' agreement is therefore also counted without it."], "members": [{"member": "0", "note": "Its own record lists a doubt. Its path starts with a bond already parted, so its barrier may be only a later part's.", "r²SCAN+rVV10": -0.18, "HSE06-D3(BJ)": -0.48, "rev-vdW-DF2": -0.19, "RPBE": 1.11}, {"member": "1", "note": "Its own record lists a doubt. Its largest rise ends at a product far above its lowest.", "r²SCAN+rVV10": 1.13, "HSE06-D3(BJ)": 1.09, "rev-vdW-DF2": 0.95, "RPBE": -0.13}], "agreement": {"margin": 0.03, "all methods but RPBE": {"on_each_member's_sign": {"agree": 2, "disagree": 0}, "on_each_pair's_order": {"agree": 1, "disagree": 0}}, "all methods": {"on_each_member's_sign": {"agree": 0, "disagree": 2}, "on_each_pair's_order": {"agree": 0, "disagree": 1}}, "HSE06-D3(BJ) against r²SCAN+rVV10": {"on_each_member's_sign": {"agree": 2, "disagree": 0}, "on_each_pair's_order": {"agree": 1, "disagree": 0}, "mean_difference": -0.17, "mean_absolute_difference_as_percent_of_the_mean_size": 26.0, "mean_absolute_difference_in_changes_between_members_as_percent_of_their_mean_size": 19.8}, "rev-vdW-DF2 against r²SCAN+rVV10": {"on_each_member's_sign": {"agree": 2, "disagree": 0}, "on_each_pair's_order": {"agree": 1, "disagree": 0}, "mean_difference": -0.095, "mean_absolute_difference_as_percent_of_the_mean_size": 14.5, "mean_absolute_difference_in_changes_between_members_as_percent_of_their_mean_size": 13.0}, "RPBE against r²SCAN+rVV10": {"on_each_member's_sign": {"agree": 0, "disagree": 2}, "on_each_pair's_order": {"agree": 0, "disagree": 1}, "mean_difference": 0.015, "mean_absolute_difference_as_percent_of_the_mean_size": 194.7, "mean_absolute_difference_in_changes_between_members_as_percent_of_their_mean_size": 194.7}}}]}